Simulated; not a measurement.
{"formula": "FeAl2", "space_group": "I4/mmm", "property": "magnetic moments under pressure", "method": {"name": "r²SCAN, from cells of slightly less and more volume with the shape and atoms relaxed, at 0 K", "program": "dft", "known_error": "In our tests of r²SCAN on three strongly magnetic metals, the net moment's fall with pressure was within 12% of the measured one in two of them, but three times too small in YFe₂, and in 29 crystals whose d ln m/d ln V was 1 or more, another meta-GGA found no magnetic order in half, and typically differed by a factor of two in the rest."}, "notes": ["The remaining notes are on the crystal's structure and ground state.", "r²SCAN can give a metal moments that are too large, or that the real one lacks, and can choose the wrong order."], "caution": "The crystal's structure or ground state is in some doubt; see the notes after the results.", "values": {"log_moment_slope_with_log_volume": 6.8, "hydrostatic_bulk_modulus_GPa": 125}, "structure": {"cell": {"a": 2.998, "c": 8.444}, "sites": [["Fe", "2a", 0, 0, 0], ["Al", "4e", 0, 0, 0.3462]], "relaxed_in": "r²SCAN", "starting_structure": "a calculated one, made by putting other elements into a structure from the Materials Project or the Crystallography Open Database and relaxing it with the learned potential PET-OMat"}, "ground_state": {"method": "r²SCAN", "program": "dft", "energy_above_hull_meV_per_atom": 0, "magnetic_order": "antiferromagnetic"}, "notes_on_the_results": {"notes": ["With 2% less and more volume (steps of 0.02 in ln V), and the shape and atoms relaxed, in the same magnetic order, the pressure changes by +2.60 and −2.40 GPa, which is a bulk modulus of 125 GPa. Each 1% of volume changes a by 0.37% and c by 0.26%.", "The integral of the spin density's size, which is 0.36 μB per atom, changes by −14.57% when squeezed and by +12.62% when stretched, so d ln m/d ln V is 6.80.", "The remaining notes are on the crystal's structure and ground state.", "Learned potentials relaxed some other structures of this formula and put them higher, and DFT didn't calculate them, so one may still be lower."]}, "run_times": {"this_property": ["r²SCAN relaxation in a fixed cell, 6 runs (6 atoms, 1,152 k-points, spin-polarised): from 6 s (1 step) to 13 s (3 steps) on 16 vCPUs (AMD EPYC), summing to 57 s."]}}